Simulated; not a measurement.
{"formula": "Cd3P2", "space_group": "P4_2/nmc", "property": "the band gap in LAK, TASK, mTASK or HLE17, semilocal stand-ins for a hybrid", "method": {"name": "a meta-GGA made for gaps, starting from the crystal as relaxed in r²SCAN", "program": "VASP 6.6.1", "settings": {"functional": "LAK"}, "run_in": "LAK", "in_general": "Each meta-GGA is self-consistent on the ground state's structure and magnetic order, without spin–orbit coupling. Against measured gaps, our mean signed errors for s–p semiconductors and for insulators over 4.5 eV were: TASK +0.1 and −0.5 eV, mTASK +0.4 and +0.5, LAK −0.2 and −2.4, HLE17 −0.3 and −1.7, and r²SCAN −0.6 and −2.5. All were low for oxides with empty d shells, and TASK averaged −0.7 in oxides and fluorides. VASP gives the levels, and our own scripts find the band edges. Any check in GPAW calls Libxc through a wrapper of our own for LAK and HLE17, and makes some of its PAW files afresh.", "caveats": ["This is the tetragonal Cd₃P₂, of the Zn₃P₂ type. It has also been described as cubic."]}, "values": {"band_gap_in_LAK_in_eV": 0.78, "excess_of_the_least_direct_gap_over_the_band_gap_in_LAK_in_eV": 0}, "structure": {"origin_choice": 2, "cell": {"a": 8.788, "c": 12.341}, "sites": [["Cd", "8g", 0.25, 0.0398, 0.1325], ["Cd", "8g", 0.25, 0.5068, 0.3998], ["Cd", "8g", 0.25, 0.5355, 0.8511], ["P", "4c", 0.75, 0.25, 0.0073], ["P", "4d", 0.25, 0.25, 0.4906], ["P", "8f", 0.0075, 0.9925, 0.25]], "relaxed_in": "r²SCAN", "starting_structure": "a calculated one from the Materials Project"}, "notes_on_the_results": {"notes": ["Band gap in LAK, by VASP, on the structure that r²SCAN gave: 0.78 eV, direct, at Γ.", "Band gap in r²SCAN itself, by our DFT code in the ground state: 0.38 eV, direct, at Γ."]}, "run_times": {"this_calculation": ["VASP, LAK ground state and band-edge search (40 atoms, 36 k-points): 56 min on 16 vCPUs (AMD EPYC)."]}}